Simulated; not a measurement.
{"formula": "FeVO3", "space_group": "P2_1/c", "property": "magnetic ordering temperature, exchange couplings and magnons", "method": {"name": "r²SCAN+U (U = 2.5 eV on Fe and 1 eV on V) fit to collinear orders' energies, with a classical Monte Carlo", "program": "The DFT code and UppASD 6.0.2", "known_error": "On oxides and fluorides with a U it was mostly too low, and came within a quarter of the measured ordering temperature for 7 of 9 in our first test but only 1 of 11 in a second, where it gave 0.1 to 2 times the measured one, and it was far too high for a ferromagnetic iodide."}, "notes": ["These values belong to the calculated collinear order, which may well not be the real one, and another order would have others.", "The couplings are from the energies of collinear orders, with the relaxed crystal held. 22 runs were made, in cells of up to 40 atoms. The k-meshes have 24 to 48 points.", "The model leaves out anisotropy, which can hold a collinear order against a small gain.", "The Curie–Weiss temperature is much rougher than an ordering temperature, and can have the wrong sign where couplings compete.", "A coupling's neighbours are the number of such pairs that an atom of its first site has, on average.", "With a U the couplings and magnons may still be too strong. Classical spins order too low, which can hide that in the temperature.", "The remaining notes are on the crystal's structure and ground state.", "In our tests on oxides, the gap in r²SCAN with a U missed measured ones by 0.5 eV on average, and was about as often too wide as too narrow.", "r²SCAN+U can choose the wrong magnetic order, or give one to a crystal that really has none."], "caution": "Some of these results are doubtful; see the notes after them.", "values": {"neel_temperature_K": null, "mean_field_temperature_K": null, "curie_weiss_temperature_K": -112, "model_keeps_the_order": false, "magnon_bandwidth_meV": null, "mean_spins_with_what_they_induce_μB": {"Fe": 4.0, "V": 1.0}, "chief_couplings": [{"pair": "Fe–V", "distance_Å": 2.86, "neighbours": 1, "spins": "parallel", "J_meV": 6.0}, {"pair": "Fe–V", "distance_Å": 2.86, "neighbours": 1, "spins": "opposed", "J_meV": -0.9}, {"pair": "Fe–V", "distance_Å": 3.08, "neighbours": 1, "spins": "parallel", "J_meV": -3.2}, {"pair": "Fe–V", "distance_Å": 3.27, "neighbours": 1, "spins": "parallel", "J_meV": 2.0}, {"pair": "Fe–V", "distance_Å": 3.53, "neighbours": 1, "spins": "parallel", "J_meV": 1.9}, {"pair": "Fe–V", "distance_Å": 3.61, "neighbours": 1, "spins": "opposed", "J_meV": -8.7}, {"pair": "Fe–V", "distance_Å": 3.78, "neighbours": 1, "spins": "opposed", "J_meV": 1.9}, {"pair": "V–V", "distance_Å": 3.1, "neighbours": 1, "spins": "parallel", "J_meV": 3.8}, {"pair": "V–V", "distance_Å": 3.48, "neighbours": 2, "spins": "opposed", "J_meV": 3.7}, {"pair": "V–V", "distance_Å": 3.8, "neighbours": 2, "spins": "opposed", "J_meV": 2.3}, {"pair": "Fe–Fe", "distance_Å": 3.49, "neighbours": 2, "spins": "opposed", "J_meV": -12.2}, {"pair": "Fe–Fe", "distance_Å": 3.55, "neighbours": 2, "spins": "parallel", "J_meV": 3.5}, {"pair": "Fe–Fe", "distance_Å": 4.42, "neighbours": 2, "spins": "opposed", "J_meV": -6.9}]}, "structure": {"cell": {"a": 6.057, "b": 5.113, "c": 6.966, "beta": 98.2}, "sites": [["Fe", "4e", 0.201, 0.2258, 0.2371], ["V", "4e", 0.3817, 0.7509, 0.4094], ["O", "4e", 0.1164, 0.6412, 0.8346], ["O", "4e", 0.2973, 0.0953, 0.9929], ["O", "4e", 0.438, 0.5682, 0.1626]], "relaxed_in": "r²SCAN+U (U = 2.5 eV on Fe and 1 eV on V)", "starting_structure": "a calculated one from the Open Quantum Materials Database"}, "ground_state": {"method": "r²SCAN+U", "program": "dft", "energy_above_hull_meV_per_atom": 34, "magnetic_order": "antiferromagnetic"}, "notes_on_the_results": {"notes": ["They are fitted to E = −Σ J e·e over pairs of unit vectors, so a positive J favours parallel spins. There are 16 couplings, out to 4.6 Å, which take in those of longer bonds. Of the couplings, 3 are too small to tell from none, and taken as none. The fit misses the energies by 0.18 meV per spin, where those energies span 24 meV per spin.", "All of one atom's couplings add up to: Fe +59.5, V +6.16 meV. In such a sum each counts as positive where it favours this order. In the model, parallel spins lie 21 meV per spin above this order, with the structure held.", "Cooled in UppASD, the model ends in a spiral or canted state, 0.99 meV per spin below this order. That gain is 5.7% of the cooled state's energy. In that state the V–V pairs at 3.48 Å that are opposed in this order have a mean cosine of +0.30, and the Fe–V pairs at 3.61 Å that are opposed in this order have a mean cosine of −0.63.", "In a classical Monte Carlo (UppASD) the cooled state orders at 124 K, against 189 K in mean field. Since that state isn't the collinear order that was calculated, neither of its temperatures is given as a value.", "With the same couplings, quantum spins that all had one S would have mean-field and Curie–Weiss temperatures (S + 1)/S times as large as these classical ones. But the model's moments differ in size, and if the real spins do too, no such factor holds.", "The remaining notes are on the crystal's structure and ground state.", "The crystal lies 34 meV per atom above another structure of this formula, one built by analogy with a form of FeCrO₃, in space group R-3."]}, "run_times": {"this_property": ["r²SCAN+U single point, 16 runs (spin-polarised): from 9 s to 25 s (both of those: 40 atoms, 24 k-points) on 16 vCPUs (AMD EPYC), summing to 4.1 min.", "r²SCAN+U single point, 6 runs (20 atoms, 48 k-points, spin-polarised): 24 to 40 s each on 4 vCPUs (AMD EPYC), summing to 3.4 min.", "UppASD, classical Heisenberg Monte Carlo temperature scan with the model's ground state (16 spins and 100 couplings per cell, supercells of some thousands of spins): 41 s on 16 vCPUs (AMD EPYC).", "Together these used 90 vCPU-minutes."]}}